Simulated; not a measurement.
{"material": "amorphous P₈Se₉₂", "family": "infrared chalcogenide glasses", "design": {"base": "Se", "second": "P", "second_percent": 8, "third": null, "third_percent": 0, "fourth": null, "fourth_percent": 0}, "nominal_atomic_percent": {"P": 8.0, "Se": 92.0}, "method": "One cell of this glass, which learned potentials quenched from the melt and DFT then relaxed. One cell's values scatter about the glass's. The melts were cooled under a load, which was chosen to bring six trial glasses near their measured densities. So fast a quench leaves more disorder than a real glass has, and the composition may really crystallise or unmix. VASP then calculated the cells in r²SCAN+rVV10 at one k-point, without spin. A cell counts as relaxed if no force is over 0.15 eV/Å. A learned potential proposes how the ions follow a strain or a field, and directions in which it slides are pinned. That can leave one cell's modulus a fifth too high. The moduli are Voigt's averages, an upper bound. Neighbours are counted within 0.4 Å of the sum of their covalent radii but not across four-membered rings, and their means are over the atoms. The mean bond length averages each kind of bond's median. The formation energy is from the elements' crystals and molecules, whose runs had their own cutoff and k-meshes, with no correction. The electrons' responses are plain r²SCAN's. The spectrum is of independent electrons on a finer mesh, with the empty bands raised by HSE06's shift. Tauc's line is fitted where α is 100,000 to 400,000 per cm. The index is at 1550 nm, from that spectrum alone. The index leaves out the defects' absorption, below the Tauc gap or under 0.25 eV in r²SCAN. A nearly gapless cell's index can be a fifth from the others'.", "check_against_measurements": {"summary": "Against measurements on chalcogenide films and glasses, this method's mean error, and its root-mean-square error in a change, were: density 3% low and 4% (32 cases, and 1 with no value); Young's modulus 14% low and 20% (32 cases); index 7% high and 11% (18 cases); dielectric constant κ 4% high and 24% (8 cases, and 2 with no value); Tauc gap 22% low and 29% (27 cases). Over amorphous materials of all sorts, they were 1% high and 2% for 50 bond lengths, and 1% high and 13% for 53 coordination numbers. Between like materials the Tauc gap did no better than predicting no change. There were too few cases to judge dielectric constant κ. No formation energy or thermal conductivity was compared.", "properties": {"density": {"bar": "met", "least_change_taken_as_resolved": "10%"}, "Young's modulus": {"bar": "missed, with an error in a change of 20%, against a bar of 13% and 44% for predicting no change", "least_change_taken_as_resolved": "22%"}, "refractive index": {"bar": "missed, with an error in a change of 11%, against a bar of 3.5% and 22% for predicting no change", "least_change_taken_as_resolved": "13%"}, "mean bond length": {"bar": "missed, with an error in a change of 2.7% among films, against a bar of 2% and 22% for predicting no change", "least_change_taken_as_resolved": "4%"}, "mean coordination number": {"bar": "missed, with an error in a change of 13% (15% among films), against a bar of 10% and 69% for predicting no change", "least_change_taken_as_resolved": "17%"}}, "failed": {"Tauc gap, between like materials": "an error in a change of 29%, against a bar of 9% and 24% for predicting no change"}}, "atoms_in_the_cell": {"P": 8, "Se": 92}, "density_g_per_cm3": 4.077, "youngs_modulus_gpa": 12.803, "mean_coordination": 2.08, "mean_bond_length_angstrom": 2.34, "formation_energy_ev_per_atom": 0.076, "static_dielectric_constant": 8.272, "refractive_index": 2.612, "tauc_gap_ev": 1.578, "bulk_modulus_gpa": 9.858, "shear_modulus_gpa": 4.987, "electronic_dielectric_constant": 6.734, "hse06_gap_between_levels_at_gamma_ev": 1.807, "failures": [], "structure_from_the_learned_potential": {"cubic_cell_side_angstrom": 14.597, "positions_angstrom": {"P": [[1.879, 3.204, 14.179], [12.199, 11.645, 4.417], [5.772, 3.015, 12.196], [7.403, 8.196, 7.298], [4.209, 13.775, 6.156], [0.556, 4.224, 2.517], [7.892, 2.114, 0.702], [7.602, 2.906, 5.474]], "Se": [[10.882, 6.966, 7.974], [7.566, 8.984, 5.121], [11.325, 10.779, 13.548], [7.311, 12.941, 5.567], [13.543, 10.247, 3.612], [6.91, 4.18, 1.022], [4.025, 2.08, 11.035], [3.147, 5.773, 5.211], [14.579, 4.298, 0.316], [4.191, 7.899, 4.98], [13.284, 3.262, 3.464], [12.565, 4.504, 11.55], [11.379, 12.669, 2.583], [13.448, 1.383, 13.335], [3.52, 3.476, 9.135], [3.889, 13.724, 0.99], [1.501, 13.396, 1.089], [8.759, 10.266, 1.536], [1.143, 8.812, 7.137], [10.403, 5.441, 4.691], [9.704, 3.234, 8.497], [13.142, 13.116, 5.901], [0.142, 6.415, 3.001], [0.114, 4.821, 10.656], [9.827, 6.041, 0.632], [7.765, 13.083, 11.299], [7.502, 2.961, 7.809], [1.476, 13.563, 10.161], [10.333, 0.994, 8.95], [10.22, 8.164, 11.978], [7.145, 12.81, 7.907], [9.757, 3.153, 4.829], [1.573, 0.968, 3.963], [9.025, 9.324, 8.506], [6.117, 7.444, 1.751], [2.914, 6.553, 14.323], [7.279, 6.144, 12.561], [4.382, 0.963, 5.001], [5.531, 4.047, 2.932], [1.685, 13.256, 4.034], [2.293, 8.192, 10.548], [4.108, 8.421, 2.723], [5.205, 11.969, 5.229], [9.865, 8.964, 4.852], [11.858, 7.154, 0.683], [13.7, 3.14, 7.504], [6.129, 11.824, 12.475], [1.092, 1.618, 12.698], [14.241, 12.058, 9.992], [5.88, 8.56, 10.149], [3.464, 10.52, 0.039], [8.037, 0.342, 12.772], [6.803, 1.081, 2.43], [4.545, 11.664, 1.841], [0.396, 1.607, 8.661], [2.236, 9.892, 8.935], [7.68, 13.516, 2.221], [13.516, 9.509, 7.16], [0.836, 6.176, 5.234], [5.135, 14.076, 8.224], [12.258, 7.528, 12.936], [10.651, 10.973, 5.907], [14.516, 5.206, 8.37], [4.25, 11.527, 11.152], [1.418, 9.38, 12.461], [12.373, 13.175, 10.87], [12.058, 5.671, 6.306], [9.744, 14.166, 3.349], [7.729, 2.179, 11.365], [7.037, 8.99, 0.343], [12.573, 8.273, 8.931], [2.957, 4.751, 12.85], [6.644, 4.89, 4.876], [9.918, 14.58, 6.911], [13.918, 1.099, 2.92], [9.27, 6.144, 11.241], [0.832, 7.539, 13.757], [1.354, 10.998, 0.926], [9.204, 11.608, 14.301], [10.129, 2.341, 1.269], [7.538, 6.099, 7.608], [10.322, 3.966, 14.202], [2.689, 13.104, 12.083], [7.727, 9.986, 10.415], [12.448, 12.799, 13.192], [11.853, 0.446, 5.595], [12.328, 2.16, 11.426], [2.127, 13.0, 6.445], [5.956, 4.986, 11.015], [2.558, 1.908, 7.726], [3.161, 2.347, 1.0], [5.403, 9.126, 7.916]]}}, "structure_relaxed_by_dft": {"cubic_cell_side_angstrom": 14.519, "positions_angstrom": {"P": [[1.827, 3.336, 14.083], [12.13, 11.643, 4.412], [5.8, 2.96, 12.095], [7.395, 8.165, 7.28], [4.206, 13.789, 6.147], [0.393, 4.24, 2.451], [7.859, 2.044, 0.631], [7.584, 2.918, 5.341]], "Se": [[10.894, 6.949, 8.031], [7.558, 8.954, 5.105], [11.491, 10.638, 13.552], [7.253, 12.847, 5.532], [13.47, 10.248, 3.611], [6.89, 4.11, 0.934], [3.993, 2.088, 10.987], [3.151, 5.732, 5.06], [14.41, 4.393, 0.244], [4.214, 7.846, 4.874], [13.086, 3.162, 3.343], [12.016, 4.16, 11.122], [11.31, 12.668, 2.583], [13.4, 1.39, 13.264], [3.493, 3.461, 9.084], [3.77, 13.795, 1.035], [1.376, 13.287, 0.725], [8.866, 10.351, 1.63], [1.19, 8.672, 7.106], [10.466, 5.459, 4.679], [9.488, 3.346, 8.45], [13.07, 13.116, 5.914], [14.484, 6.404, 3.022], [14.121, 5.069, 10.815], [9.662, 5.876, 0.84], [7.698, 12.949, 11.234], [7.362, 2.857, 7.667], [1.511, 13.459, 10.091], [10.226, 1.112, 8.904], [10.273, 8.104, 11.952], [7.068, 12.646, 7.862], [9.77, 3.21, 4.826], [1.532, 0.984, 3.822], [8.985, 9.32, 8.475], [6.321, 7.389, 1.744], [2.944, 6.618, 14.264], [7.25, 6.102, 12.473], [4.411, 1.061, 5.027], [5.488, 4.084, 2.846], [1.675, 13.204, 4.117], [2.064, 8.024, 10.554], [4.266, 8.356, 2.604], [5.111, 11.961, 5.162], [9.868, 8.926, 4.915], [11.606, 7.184, 0.879], [13.589, 3.176, 7.68], [6.083, 11.663, 12.423], [1.149, 1.652, 12.678], [14.243, 11.922, 9.84], [5.926, 8.326, 10.154], [3.445, 10.481, 14.406], [7.972, 0.245, 12.75], [6.701, 1.014, 2.307], [4.547, 11.703, 1.632], [0.395, 1.596, 8.795], [2.277, 9.71, 8.928], [7.595, 13.35, 2.114], [13.505, 9.473, 7.107], [0.851, 6.14, 5.198], [5.183, 14.072, 8.2], [12.145, 7.219, 13.091], [10.598, 10.964, 5.927], [14.482, 5.192, 8.443], [4.266, 11.357, 11.019], [1.231, 9.352, 12.396], [12.363, 12.973, 10.759], [12.076, 5.632, 6.378], [9.587, 14.071, 3.339], [7.716, 2.065, 11.28], [7.196, 9.031, 0.408], [12.561, 8.35, 8.947], [2.865, 4.882, 12.713], [6.683, 4.929, 4.732], [9.903, 0.041, 6.886], [13.908, 1.071, 2.671], [9.193, 6.242, 11.063], [0.813, 7.59, 13.851], [1.378, 10.97, 0.942], [9.371, 11.566, 14.25], [10.06, 2.209, 1.353], [7.592, 6.074, 7.528], [10.398, 3.886, 14.285], [2.656, 12.826, 12.014], [7.635, 9.907, 10.406], [12.565, 12.658, 13.089], [11.829, 0.537, 5.58], [12.38, 1.802, 11.197], [2.078, 13.028, 6.451], [6.003, 4.9, 10.88], [2.494, 1.872, 7.706], [3.063, 2.579, 1.072], [5.349, 8.967, 7.95]]}}, "run_times": ["melt and quench on a learned NEP in LAMMPS, and an anneal on PET-MAD-S 1.6, 6 runs (100 atoms): 929 to 1,191 s each on 4 vCPUs (AMD EPYC, Intel Xeon).", "r²SCAN+rVV10 relaxation in VASP, 6 runs (100 atoms): 508 to 1,974 s each on 16 vCPUs (AMD EPYC, Intel Xeon).", "r²SCAN response to a field in VASP, 3 runs (100 atoms): 3,141 to 3,358 s each on 16 vCPUs (AMD EPYC).", "r²SCAN+rVV10 force constants in VASP, 3 runs (100 atoms): 658 to 924 s each on 16 vCPUs (AMD EPYC).", "r²SCAN+rVV10 elastic constants in VASP, 6 runs (100 atoms): 680 to 2,019 s each on 16 vCPUs (AMD EPYC, Intel Xeon).", "HSE06 levels in VASP, 4 runs (100 atoms): 271 to 334 s each on 16 vCPUs (AMD EPYC).", "r²SCAN optical spectrum in VASP, 4 runs (100 atoms): 594 to 1,128 s each on 16 vCPUs (AMD EPYC).", "r²SCAN response to a field in VASP, with no result: 140 s on 16 vCPUs (AMD EPYC)."]}